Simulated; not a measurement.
{"formula": "La5Ge3F", "space_group": "I4/mcm", "property": "plasma frequency and Fermi velocity", "method": {"name": "r²SCAN", "program": "The DFT code and BoltzTraP2 26.3.1", "known_error": "In our tests on 28 metals, its plasma frequencies missed the measured ones by 13% in the median and were mostly too high, most of all in the magnets Fe and FeSn, at 1.7 and 2.6 times the measured."}, "notes": ["BoltzTraP2 interpolated the bands from 728 irreducible k-points. The sums over the Fermi surface are at 300 K, without spin–orbit coupling. The plasma frequency is Drude's, unscreened. All electrons are taken to have one mean free path λ, which isn't calculated. Correlations that make electrons heavier are left out.", "These are the figures of the magnetic order that is given, and can change much with that order.", "The remaining notes are on the crystal's structure and ground state.", "r²SCAN can give a metal moments that are too large, or that the real one lacks, and can choose the wrong order."], "values": {"plasma_frequency_eV": 1.67, "rms_fermi_velocity_1e5_m_per_s": 2.01, "resistivity_times_mean_free_path_1e-16_ohm_m2": 39.3, "lowest_plasma_frequency_eV": 1.32, "highest_plasma_frequency_eV": 1.82, "resistivity_times_mean_free_path_along_best_axis_1e-16_ohm_m2": 33.5, "resistivity_times_mean_free_path_along_worst_axis_1e-16_ohm_m2": 60.5, "spin_polarisation_of_current_percent": 41}, "structure": {"cell": {"a": 8.182, "c": 14.395}, "sites": [["La", "4c", 0, 0, 0], ["La", "16l", 0.1709, 0.6709, 0.1432], ["Ge", "4a", 0, 0, 0.25], ["Ge", "8h", 0.3735, 0.8735, 0], ["F", "4b", 0, 0.5, 0.25]], "relaxed_in": "r²SCAN", "starting_structure": "a calculated one from the Alexandria database"}, "ground_state": {"method": "r²SCAN", "program": "dft", "energy_above_hull_meV_per_atom": 64, "magnetic_order": "ferromagnetic"}, "notes_on_the_results": {"notes": ["The plasma frequency is 1.82 eV in the ab plane and 1.32 along c, with a root mean square of 1.67.", "The resistivity times λ is 33.5 × 10⁻¹⁶ Ω m² in the ab plane and 60.5 along c, with a harmonic mean of 39.3.", "The mean plasma frequency is 1.40 eV for the majority spin and 0.91 eV for the minority spin, which add in squares. In these sums the two spins have 0.59 and 0.12 states per eV and atom, with root-mean-square velocities of 1.85 and 2.64 × 10⁵ m/s. With one relaxation time, the current's spin polarisation is 41%, in favour of the majority spin."]}, "run_times": {"this_property": ["r²SCAN single point with band energies, 10 runs (18 atoms, 200 k-points, spin-polarised): from 45 s (bands at 22 k-points) to 13 min (bands at 320 k-points) on 16 vCPUs, summing to 34 min.", "BoltzTraP2, band interpolation and Boltzmann transport, 5 runs (18 atoms): from 3 s (18 bands, 22 irreducible k-points) to 11 s (20 bands, 728 irreducible k-points) on 4 vCPUs (AMD EPYC), summing to 26 s.", "Together these used 9.2 vCPU-hours."]}}